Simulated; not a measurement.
{"formula": "LaYO3", "space_group": "Imma", "property": "dielectric response", "method": {"name": "r²SCAN perturbation theory, at 0 K", "program": "dft", "known_error": "In our tests against measurements, in r²SCAN, electronic permittivities of main-group and closed-shell compounds were typically 4% too high (65 crystals)."}, "notes": ["The indices and the reflectance, at normal incidence, hold well below the gap and above the vibrations, and the polarisability is by Clausius and Mossotti's relation. A single permittivity is a mean over directions, and the single index and the reflectance follow from the mean electronic permittivity. The principal indices are listed lowest first, and the birefringence is their spread.", "Tensors have x along a and y in the plane of a and b, and a Born tensor is that of the atom at its site's listed position, with a row for each direction of the field. An element's sites are numbered in the structure's order.", "The listed frequencies are harmonic, at Γ and transverse, with each degenerate set given once, and a negative one is imaginary. Stability away from Γ wasn't calculated.", "The remaining notes are on the crystal's structure and ground state.", "The gap in r²SCAN is typically 20 to 30% too narrow, by our tests."], "caution": "The crystal's structure or ground state is in some doubt; see the notes after the results.", "structure": {"cell": {"a": 6.009, "b": 8.673, "c": 5.939}, "sites": [["La", "4e", 0, 0.25, 0.47], ["Y", "4a", 0, 0, 0], ["O", "4e", 0, 0.25, 0.8606], ["O", "8g", 0.25, 0.0808, 0.25]], "relaxed_in": "r²SCAN", "starting_structure": "a calculated one from the Alexandria database"}, "values": {"static_permittivity": null, "electronic_permittivity": 4.25, "ionic_permittivity": null, "refractive_index": 2.06, "principal_refractive_indices": [2.02, 2.052, 2.112], "birefringence": 0.092, "reflectance_below_the_gap": 0.12, "electronic_polarisability_Å3_per_formula_unit": 9.61, "static_permittivity_tensor": null, "electronic_permittivity_tensor": [[4.21, 0, 0], [0, 4.08, 0], [0, 0, 4.46]], "born_charges_e": [{"site": "La", "mean": 4.1, "tensor": [[4.08, 0, 0], [0, 3.39, 0], [0, 0, 4.84]]}, {"site": "Y", "mean": 3.85, "tensor": [[3.62, 0, 0], [0, 4.05, 0.46], [0, 0.1, 3.88]]}, {"site": "O1", "mean": -2.64, "tensor": [[-1.85, 0, 0], [0, -2.83, 0], [0, 0, -3.25]]}, {"site": "O2", "mean": -2.65, "tensor": [[-2.92, 0, -0.18], [0, -2.3, 0], [-0.22, 0, -2.73]]}], "infrared_active_frequencies_cm-1": [-59, 157, 180, 185, 198, 220, 229, 283, 283, 374, 426, 469, 504], "permittivity_that_each_adds": null, "other_optical_frequencies_cm-1": [98, 130, 142, 164, 240, 246, 269, 334, 366, 386, 406, 413, 510, 638], "highest_polar_longitudinal_frequency_cm-1": 629}, "ground_state": {"method": "r²SCAN", "program": "dft", "energy_above_hull_meV_per_atom": 53, "magnetic_order": "none"}, "notes_on_the_results": {"notes": ["The static permittivity is too unsure to count as a result. A vibration at Γ is imaginary, at 59i cm⁻¹, so in r²SCAN the crystal would distort, unless zero-point motion or heat holds it. The ions' response holds only at a minimum. Moving the atoms along the vibration at 59i cm⁻¹ would lower the space group to Ima2. From the electrons and the real vibrations alone, the static permittivity would be 16.3 along a, 20.4 along b and 21.2 along c, with a mean of 19.3. That leaves out a polar vibration that came out imaginary or at zero, so a real crystal's value may be far higher for a field along that vibration's dipole.", "The lowest optical vibration's kinetic energy is 72% O and 22% La, and the highest one's 100% O.", "By site, the lowest vibration's kinetic energy is 69% O1 and 22% La.", "The structure's symmetry forbids piezoelectricity.", "The remaining notes are on the crystal's structure and ground state.", "Another structure of this formula, one from the Materials Project in space group Pnma, lies 37 meV per atom below the crystal."]}, "run_times": {"this_property": ["r²SCAN DFPT Γ-point phonons, permittivity and Born charges with their ground state (10 atoms, 72 k-points, further k-points of its own for the field's response): 17 s on 16 vCPUs (Intel Xeon)."]}}